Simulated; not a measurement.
{"formula": "Cr2F7", "space_group": "Imma", "property": "a calculation that gave no result", "of": {"calculation": "magnetocrystalline anisotropy", "settings": {"functional": "r2SCAN", "self-consistent": false}}, "method": {"name": "magnetocrystalline anisotropy, for the crystal as relaxed in r²SCAN+U (U = 1 eV on Cr)", "program": "dft"}, "notes": ["The remaining notes are on the crystal's structure and ground state.", "In our tests on five chlorides and bromides, the gap in r²SCAN with a U was up to 1.5 eV too narrow. We have tested no fluoride, whose gap may be several eV too narrow.", "r²SCAN+U can choose the wrong magnetic order, or give one to a crystal that really has none."], "caution": "The crystal's structure or ground state is in some doubt; see the notes after the results.", "structure": {"cell": {"a": 7.162, "b": 10.532, "c": 6.381}, "sites": [["Cr", "4a", 0, 0, 0], ["Cr", "4c", 0.25, 0.25, 0.25], ["F", "4e", 0, 0.25, 0.3508], ["F", "8h", 0, 0.0372, 0.7345], ["F", "16j", 0.1863, 0.1235, 0.047]], "relaxed_in": "r²SCAN+U (U = 1 eV on Cr)", "starting_structure": "a guess, made by putting other elements into another crystal's structure, and relaxing or resizing it with learned potentials"}, "ground_state": {"method": "r²SCAN+U", "program": "dft", "energy_above_hull_meV_per_atom": 26, "magnetic_order": "antiferromagnetic"}, "notes_on_the_results": {"notes": ["The anisotropy is not settled, since the spins' response to spin–orbit coupling comes out unstable. An unstable response may be the method's fault, or the calculated collinear order may be no minimum.", "The remaining notes are on the crystal's structure and ground state.", "Another structure of this formula, one built by analogy with a form of Mn₂F₇, in space group P2_1, lies 19 meV per atom below the crystal."]}, "run_times": {"this_calculation": ["r²SCAN single point with force-theorem magnetic anisotropy, stopped by an error, 3 runs (36 atoms, 24 k-points, spin-polarised): 4.0 to 4.4 min each on 16 vCPUs (AMD EPYC), summing to 13 min."]}}